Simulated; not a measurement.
{"formula": "In2AlCrO6", "space_group": "R3", "property": "lattice thermal conductivity", "of": {"temperature_K": 600}, "method": {"name": "the phonons' Boltzmann equation with three-phonon, four-phonon and isotope scattering but none by spins, and wave-like tunnelling between branches, on forces from r²SCAN+U", "program": "The DFT code, phono3py 4.13 and FourPhonon 1.3, with our own scripts for the force constants", "known_error": "In our test of r²SCAN near 300 K on 44 crystals that are bonded in three dimensions, it lay typically 13% above single crystals' measured values and 50% above polycrystals', and one in ten was off by a factor of 2. None of those was a metal or a magnet, or held hydrogen."}, "notes": ["In and Al are ordered here on sites with like surroundings, over which a real sample may mix them at random. The conductivity is the ordered model's. Scattering by disorder is left out, so the disordered alloy's may be several times lower, above all where it mixes unlike masses.", "The conductivity is a mean over directions, for the perfect lattice as it is at 0 K, whether or not that survives to this temperature.", "The force constants were fitted to the forces in 142 randomly displaced supercells, with Born charges found by perturbation theory with PBEsol+U, on the crystal as relaxed in that, with a U of 2.8 eV on Cr.", "The forces are those of the ferromagnetic state that was calculated, at 0 K. Heat that the spins carry is left out, and so is their scattering of phonons. That scattering would lower the lattice's part, above all where the spins are disordered. In our test at 300 K, MnF₂, MnO and MnTe, and NiO and Fe₂O₃ with a U, came out at 0.7 to 1.4 times their measured conductivities, but Cr₂O₃ at 3.4 times.", "The strongest bonds set the cubic forces' share, which says little of a loosely held atom.", "The carriers' medians are weighted by the heat that each mode carries, and that of the free path needn't be the product of the other two. These medians follow whichever modes still carry the heat, so more scattering can raise them.", "Branches are counted from the lowest at each wavevector.", "The phonons' mesh has 1,089 wavevectors, and a listed mode's share of the heat is that of all its equivalent wavevectors together. The modes nearest Γ also stand for the longer waves that the mesh misses, so their shares, and those of the lowest frequencies, depend on the mesh.", "Tunnelling between branches is in the conductivity, and is left out of the shares of the heat and of the medians.", "An element's sites are numbered in the order in which the structure lists them.", "The heat capacity and the diffusivity too are the vibrations' alone.", "Wavevectors q are in the reciprocal axes of the conventional cell.", "The remaining notes are on the crystal's structure and ground state.", "In our tests on oxides, the gap in r²SCAN with a U missed measured ones by 0.5 eV on average, and was about as often too wide as too narrow.", "r²SCAN+U can choose the wrong magnetic order, or give one to a crystal that really has none."], "caution": "The crystal's structure or ground state is in some doubt; see the notes after the results.", "values": {"conductivity_W_per_m_K": 5.7, "conductivity_by_axis_W_per_m_K": {"a": 5.8, "b": 5.8, "c": 5.5}, "isotopically_pure_conductivity_W_per_m_K": 5.7, "conductivity_in_100_nm_grains_W_per_m_K": 3.9, "frequency_below_which_heat_is_carried_in_100_nm_grains_cm-1": {"50%": 86, "90%": 247}, "percent_of_heat_by_the_lowest_three_branches_in_100_nm_grains": 82, "lattice_thermal_diffusivity_mm2_per_s": 1.6, "isochoric_heat_capacity_MJ_per_m3_K": 3.6, "heat_carriers": {"median_free_path_nm": 43, "median_speed_km_per_s": 3.7, "median_lifetime_ps": 10, "percent_of_heat_capacity_that_carries_half_the_heat": 0.41}, "frequency_below_which_heat_is_carried_cm-1": {"50%": 72, "90%": 145}, "percent_of_heat_by_frequency_cm-1": {"0 to 50": 21, "50 to 100": 53, "100 to 150": 16, "150 to 200": 2, "200 to 250": 1, "250 to 300": 2, "over 300": 4}, "percent_of_heat_by_branch": {"1": 23, "2": 33, "3": 33, "4": 2, "5": 1, "6": 2, "7 to 30": 7}, "modes_that_carry_the_most_heat": [{"branch": 3, "at": "q = (1/11, 0, 0)", "equivalent_wavevectors": 6, "frequency_cm-1": 51, "speed_km_per_s": 7.4, "lifetime_ps": 25, "percent_of_heat": 9.2}, {"branch": 2, "at": "q = (1/11, 0, 0)", "equivalent_wavevectors": 6, "frequency_cm-1": 28, "speed_km_per_s": 4.2, "lifetime_ps": 42, "percent_of_heat": 4.8}, {"branch": 3, "at": "q = (0, 0, 1/3)", "equivalent_wavevectors": 2, "frequency_cm-1": 53, "speed_km_per_s": 6.2, "lifetime_ps": 33, "percent_of_heat": 4.0}, {"branch": 3, "at": "q = (1/11, 0, 1/3)", "equivalent_wavevectors": 6, "frequency_cm-1": 73, "speed_km_per_s": 6.5, "lifetime_ps": 12, "percent_of_heat": 3.6}, {"branch": 1, "at": "q = (0, 1/11, 1/3)", "equivalent_wavevectors": 6, "frequency_cm-1": 41, "speed_km_per_s": 3.7, "lifetime_ps": 32, "percent_of_heat": 3.0}, {"branch": 1, "at": "q = (1/11, 0, 0)", "equivalent_wavevectors": 6, "frequency_cm-1": 25, "speed_km_per_s": 3.7, "lifetime_ps": 32, "percent_of_heat": 2.9}, {"branch": 3, "at": "q = (1/11, 1/11, 0)", "equivalent_wavevectors": 6, "frequency_cm-1": 86, "speed_km_per_s": 6.8, "lifetime_ps": 10, "percent_of_heat": 2.6}, {"branch": 2, "at": "q = (0, 1/11, 1/3)", "equivalent_wavevectors": 6, "frequency_cm-1": 44, "speed_km_per_s": 4.0, "lifetime_ps": 22, "percent_of_heat": 2.4}], "heat_capacity_weighted_anharmonic_linewidth_percent_of_frequency": 3.1, "cubic_forces_at_classical_thermal_displacements_percent_of_harmonic": 19, "four_phonon_percent_of_heat_carrying_phonons_scattering": 6, "tunnelling_percent_of_conductivity": 9}, "structure": {"cell": {"a": 5.201, "c": 13.564}, "sites": [["In", "3a", 0, 0, 0], ["In", "3a", 0, 0, 0.5], ["Al", "3a", 0, 0, 0.2175], ["Cr", "3a", 0, 0, 0.7161], ["O", "9b", 0.0572, 0.3388, 0.2875], ["O", "9b", 0.0652, 0.7106, 0.7908]], "relaxed_in": "r²SCAN+U (U = 1 eV on Cr)", "starting_structure": "a calculated one from the Alexandria database"}, "ground_state": {"method": "r²SCAN+U", "program": "dft", "energy_above_hull_meV_per_atom": 53, "magnetic_order": "ferromagnetic", "kind_of_order_is_decided_in_this_method": false}, "notes_on_the_results": {"notes": ["The conductivity would be 5% higher without four-phonon scattering, and unchanged in the relaxation-time approximation.", "Our own correction for the longest sound waves, which phono3py's mesh samples poorly, gives 14% of the conductivity.", "The grains' walls are taken to scatter every phonon. The conductivity in grains includes 0.52 W/(m K) of tunnelling, which was calculated again with the walls' scattering added to the modes' widths.", "Tunnelling isn't calculated again for the mean values without four-phonon scattering and with one isotope of each element, but is held at 0.51 W/(m K).", "By the fitted force constants, the lowest optical mode at Γ is 150 cm⁻¹, moving the atoms mostly along c, with 93% of its kinetic energy on In (48% on In1 and 45% on In2); and the lowest mode of the waves that double the cell, at q = (0, 1/2, 1), is 106 cm⁻¹, moving the atoms mostly along c, with 83% of its kinetic energy on In (48% on In2 and 35% on In1). A mode can be low because its atoms are heavy, so these shares needn't show which atom is held most loosely.", "A separate calculation of its harmonic spectrum, by frozen waves, found no imaginary mode at its own wavevectors.", "The remaining notes are on the crystal's structure and ground state.", "The magnetic order is undecided, since the lowest states are too close to rank with confidence.", "The gap depends on the order: in r²SCAN+U and on the same k-points, another state, with opposed spins and no net moment, has a gap that is 0.16 eV wider."]}, "run_times": {"this_property": ["Drawing of randomly displaced supercells: 1 s on 4 vCPUs (AMD EPYC).", "r²SCAN+U single point, 108 runs (spin-polarised): from 7 s (50 atoms, 6 k-points) to 25 s (50 atoms, 16 k-points) on 16 vCPUs, summing to 25 min.", "r²SCAN+U single point, 38 runs (spin-polarised): from 22 s to 41 s (both of those: 30 atoms, 12 k-points) on 4 vCPUs (Intel Xeon), summing to 19 min.", "PBEsol+U single point, 2 runs (10 atoms, spin-polarised): 12 s (98 k-points) and 32 s (7×7×7 k-mesh) on 4 vCPUs (Intel Xeon).", "PBEsol+U relaxation (10 atoms, 98 k-points, spin-polarised, 5 steps): 19 s on 4 vCPUs (Intel Xeon).", "PBEsol+U single point with band energies, 3 runs (10 atoms, 7×7×7 k-mesh, spin-polarised): from 20 s (bands at 7 k-points) to 42 s (bands at 91 k-points) on 4 vCPUs (Intel Xeon), summing to 87 s.", "PBEsol+U DFPT permittivity and Born charges with their ground state (10 atoms, 5×5×5 k-mesh, further k-points of its own for the field's response, spin-polarised): 14 s on 16 vCPUs (AMD EPYC).", "phono3py and FourPhonon, phonon Boltzmann transport with three-phonon scattering and randomly sampled four-phonon processes, after a fit of force constants to given forces (10 atoms, 1,089 three-phonon q-points): 3.9 min on 16 vCPUs (AMD EPYC).", "Together these used 9.2 vCPU-hours."]}}